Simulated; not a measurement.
{"formula": "Y3Ir2In4", "space_group": "P-6", "property": "electric field gradients and quadrupole couplings", "method": {"name": "r²SCAN", "program": "dft", "known_error": "These runs use's own PAW data, which differ from the ground state's."}, "notes": ["The gradients are for atoms at rest. Vzz is the tensor's principal value of largest size. A coupling is the size of eQVzz/h, for the isotope's tabulated quadrupole moment Q (Stone, IAEA, INDC(NDS)-0833, 2021). A site's number counts its element's sites in the structure's order.", "Spin–orbit coupling is left out, which can move the gradients at and beside Ir and In. In our tests it moved some heavy elements' by next to nothing, and Bi's in Bi₂Se₃ by over half.", "At Y, In1 and In2, a coarser mesh of k-points may change the gradient by up to a quarter, or by 0.04 × 10²¹ V/m² where it is small."], "caution": "Some of these results are doubtful; see the notes after them.", "structure": {"cell": {"a": 7.765, "c": 3.887}, "sites": [["Y", "3j", 0.0321, 0.4133, 0], ["Ir", "1a", 0, 0, 0], ["Ir", "1d", "1/3", "2/3", 0.5], ["In", "1f", "2/3", "1/3", 0.5], ["In", "3k", 0.0019, 0.7471, 0.5]], "relaxed_in": "r²SCAN", "starting_structure": "a guess, made by putting other elements into another crystal's structure, and relaxing or resizing it with learned potentials"}, "values": {"sites": {"Y": {"Vzz_1e21_V_per_m2": 2.53, "asymmetry": 0.18}, "Ir1": {"Vzz_1e21_V_per_m2": 17.9, "asymmetry": 0.0, "Vzz_axis": "along c", "isotope": "191Ir", "quadrupole_coupling_size_MHz": 354, "highest_NQR_line_MHz": 177}, "Ir2": {"Vzz_1e21_V_per_m2": 42.4, "asymmetry": 0.0, "Vzz_axis": "along c", "isotope": "191Ir", "quadrupole_coupling_size_MHz": 837, "highest_NQR_line_MHz": 418}, "In1": {"Vzz_1e21_V_per_m2": 7.86, "asymmetry": 0.0, "isotope": "115In", "quadrupole_coupling_size_MHz": 147, "highest_NQR_line_MHz": 24.5}, "In2": {"Vzz_1e21_V_per_m2": 4.46, "asymmetry": 0.93, "isotope": "115In", "quadrupole_coupling_size_MHz": 83.2, "highest_NQR_line_MHz": 12.8}}}, "ground_state": {"method": "r²SCAN", "program": "dft", "energy_above_hull_meV_per_atom": 0, "magnetic_order": "none"}, "notes_on_the_results": {"notes": ["By Löwdin's projections in the DFT code, Ir1's d orbitals hold 8.21 electrons, and dxy + dx²−y² − (dxz + dyz)/2 − dz² is +0.06, with z along the axis of Vzz; Ir2's d orbitals hold 8.15 electrons, and dxy + dx²−y² − (dxz + dyz)/2 − dz² is 0.00, with z along the axis of Vzz. These counts move charge from anions to cations, so they compare only between sites with like neighbours, and to about 0.03 electron. A positive imbalance makes Vzz more positive, but uneven p orbitals, which aren't counted, often outweigh it.", "The gradient at Ir1 and Ir2 is less sure than the known error says.", "Where the asymmetry is near 1, Vzz's sign and axis say little."]}, "run_times": {"this_property": ["r²SCAN single point with electric field gradients (9 atoms, 2,268 k-points): 1.9 min on 4 vCPUs (Intel Xeon).", "r²SCAN single point with electric field gradients on a coarser k-mesh as a check (9 atoms, 1,024 k-points): 78 s on 4 vCPUs (Intel Xeon).", "r²SCAN single point (9 atoms, 637 k-points): 40 s on 4 vCPUs (AMD EPYC).", "Together these used 15 vCPU-minutes."]}}